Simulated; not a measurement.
{"formula": "BaSr3O4", "space_group": "Cmmm", "property": "infrared spectrum", "method": {"name": "r²SCAN, from the harmonic vibrations at Γ and the Born charges", "program": "dft", "known_error": "In our tests of r²SCAN on 200 measured infrared and Raman lines of 41 crystals, half of the frequencies were within 1.6% and nine in ten within 7%, soft ones worst, but no intensity was compared with a measurement."}, "notes": ["By symmetry, the optical modes are 2Ag + 2B1g + B2g + B3g, seen in Raman spectra alone; 4B1u + 5B2u + 5B3u, seen in infrared spectra alone; and Au, seen in neither.", "Only a few kinds of bond are examined in naming a mode's motion, so it may also stretch others.", "The lines are at their harmonic, transverse frequencies. Stability away from Γ wasn't calculated. Intensities are areas, averaged over directions and for a mole of the formula as it's written. A relative one has the largest as 100, and is null where symmetry forbids the line. Brackets give the direction of the field that is absorbed. Only the main shares of the kinetic energy are given.", "The remaining notes are on the crystal's structure and ground state.", "The gap in r²SCAN is typically 20 to 30% too narrow, by our tests."], "caution": "Some of these results are doubtful; see the notes after them.", "structure": {"cell": {"a": 7.45, "b": 10.521, "c": 3.715}, "sites": [["Ba", "2a", 0, 0, 0], ["Sr", "2b", 0.5, 0, 0], ["Sr", "4f", 0.25, 0.25, 0.5], ["O", "4h", 0.261, 0, 0.5], ["O", "4i", 0, 0.255, 0]], "relaxed_in": "r²SCAN", "starting_structure": "a calculated one from the Alexandria database"}, "values": {"infrared_active_lines": 14, "strongest_line_cm-1": 167, "its_intensity_km_per_mol": 1170, "total_intensity_km_per_mol": 5299, "highest_polar_longitudinal_frequency_cm-1": 456, "lines": [{"frequency_cm-1": 84, "symmetry": "B1u (∥ c)", "relative_intensity": 3, "raman_active": false, "kinetic_energy": "Ba 66%, Sr 29%"}, {"frequency_cm-1": 86, "symmetry": "B3u (∥ a)", "relative_intensity": 0, "raman_active": false, "kinetic_energy": "Sr 63%, Ba 36%"}, {"frequency_cm-1": 89, "symmetry": "B2u (∥ b)", "relative_intensity": 2, "raman_active": false, "kinetic_energy": "Sr 59%, Ba 39%"}, {"frequency_cm-1": 93, "symmetry": "Au", "relative_intensity": null, "raman_active": false, "kinetic_energy": "Sr 100%"}, {"frequency_cm-1": 117, "symmetry": "B3u (∥ a)", "relative_intensity": 0, "raman_active": false, "kinetic_energy": "Sr 85%"}, {"frequency_cm-1": 118, "symmetry": "B1u (∥ c)", "relative_intensity": 0, "raman_active": false, "kinetic_energy": "Sr 95%"}, {"frequency_cm-1": 150, "symmetry": "B2u (∥ b)", "relative_intensity": 73, "raman_active": false, "kinetic_energy": "O 54%, Sr 44%", "motion": "stretches Sr–O"}, {"frequency_cm-1": 161, "symmetry": "B3u (∥ a)", "relative_intensity": 93, "raman_active": false, "kinetic_energy": "O 80%, Sr 17%", "motion": "stretches Sr–O"}, {"frequency_cm-1": 167, "symmetry": "B1u (∥ c)", "relative_intensity": 100, "raman_active": false, "kinetic_energy": "O 85%, Sr 15%", "motion": "stretches Sr–O"}, {"frequency_cm-1": 184, "symmetry": "B2u (∥ b)", "relative_intensity": 36, "raman_active": false, "kinetic_energy": "Sr 50%, Ba 25%, O 25%"}, {"frequency_cm-1": 212, "symmetry": "B3u (∥ a)", "relative_intensity": 16, "raman_active": false, "kinetic_energy": "Sr 76%, Ba 17%"}, {"frequency_cm-1": 214, "symmetry": "B2u (∥ b)", "relative_intensity": 23, "raman_active": false, "kinetic_energy": "Sr 84%"}, {"frequency_cm-1": 220, "symmetry": "B1g", "relative_intensity": null, "raman_active": true, "kinetic_energy": "O 100%", "motion": "stretches Sr–O"}, {"frequency_cm-1": 228, "symmetry": "B3g", "relative_intensity": null, "raman_active": true, "kinetic_energy": "O 100%", "motion": "stretches Sr–O"}, {"frequency_cm-1": 228, "symmetry": "B1u (∥ c)", "relative_intensity": 47, "raman_active": false, "kinetic_energy": "O 94%", "motion": "stretches Sr–O and Ba–O"}, {"frequency_cm-1": 230, "symmetry": "B3u (∥ a)", "relative_intensity": 43, "raman_active": false, "kinetic_energy": "O 92%", "motion": "stretches Ba–O and Sr–O"}, {"frequency_cm-1": 283, "symmetry": "B2g", "relative_intensity": null, "raman_active": true, "kinetic_energy": "O 100%"}, {"frequency_cm-1": 291, "symmetry": "Ag", "relative_intensity": null, "raman_active": true, "kinetic_energy": "O 100%", "motion": "stretches Ba–O and Sr–O"}, {"frequency_cm-1": 300, "symmetry": "B2u (∥ b)", "relative_intensity": 17, "raman_active": false, "kinetic_energy": "O 93%"}, {"frequency_cm-1": 396, "symmetry": "B1g", "relative_intensity": null, "raman_active": true, "kinetic_energy": "O 100%", "motion": "stretches Sr–O"}, {"frequency_cm-1": 442, "symmetry": "Ag", "relative_intensity": null, "raman_active": true, "kinetic_energy": "O 100%", "motion": "stretches Ba–O and Sr–O"}]}, "ground_state": {"method": "r²SCAN", "program": "dft", "energy_above_hull_meV_per_atom": 26, "magnetic_order": "none"}, "notes_on_the_results": {"notes": ["The second strongest line, at 161 cm⁻¹, is 93% as strong as the strongest, so a small error could make them change places.", "The Born charges, as means over directions and each element's atoms, are 2.68 for Ba, 2.43 for Sr and −2.49 for O.", "The remaining notes are on the crystal's structure and ground state.", "Learned potentials relaxed some other structures of this formula and put them higher, and DFT didn't calculate them, so one may still be lower."]}, "run_times": {"this_property": ["r²SCAN DFPT Γ-point phonons, permittivity and Born charges with their ground state (8 atoms, 54 k-points, further k-points of its own for the field's response): 15 s on 16 vCPUs (AMD EPYC)."]}}